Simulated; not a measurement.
{"formula": "Y2Nb4Zn3C3", "space_group": "C2/c", "property": "Bader charges", "method": {"name": "r²SCAN, with Bader's analysis of the density", "program": "our DFT code", "known_error": "In our tests on over 100 crystals, our DFT code's and VASP's mean charges of an element differed by 0.01 e in the median, and by about 0.3 e at most, in perchlorates, where our DFT code's match a calculation with all the electrons."}, "notes": ["Sites are numbered by element in the order of the structure's list, and are given only where an element's atoms differ by 0.05 e or more.", "A Bader charge is not an oxidation state: in a salt it's usually smaller, and in an alloy it also counts how the atoms share the space.", "Our own script averages the atoms' charges, and gives any maximum of the density on a bond between two like atoms of a non-metal or metalloid to those atoms.", "Electrons between the atoms, as in an electride, count as an atom's unless the density has a maximum there."], "values": {"mean_charges_e": {"Y": 1.68, "Nb": 1.21, "Zn": -0.83, "C": -1.9}, "charges_of_unlike_sites_e": {"C1": -1.93, "C2": -1.88}, "mean_basin_volumes_Å3": {"Y": 15.2, "Nb": 14.7, "Zn": 20.6, "C": 12.8}}, "structure": {"cell": {"a": 9.713, "b": 5.618, "c": 14.287, "beta": 103.38}, "sites": [["Y", "8f", 0.0407, 0.0808, 0.8833], ["Nb", "8f", 0.1097, 0.4063, 0.0803], ["Nb", "8f", 0.228, 0.4203, 0.4196], ["Zn", "4e", 0, 0.4247, 0.25], ["Zn", "8f", 0.2462, 0.1605, 0.2518], ["C", "4c", 0.25, 0.25, 0], ["C", "8f", 0.0867, 0.2608, 0.4999]], "relaxed_in": "r²SCAN", "starting_structure": "a calculated one from the Open Quantum Materials Database"}, "ground_state": {"method": "r²SCAN", "program": "our DFT code", "energy_above_hull_meV_per_atom": 29, "magnetic_order": "none"}, "run_times": {"this_property": ["Our DFT code, r²SCAN single point with Bader charges (24 atoms, 243 k-points): 27 s on 16 vCPUs (AMD EPYC)."]}}